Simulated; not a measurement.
{"formula": "C4H2CdN2O2", "space_group": "C2/c", "property": "Bader charges", "method": {"name": "r²SCAN+rVV10, with Bader's analysis of the density", "program": "our DFT code", "known_error": "In our tests on over 100 crystals, our DFT code's and VASP's mean charges of an element differed by 0.01 e in the median, and by about 0.3 e at most, in perchlorates, where our DFT code's match a calculation with all the electrons."}, "notes": ["Sites are numbered by element in the order of the structure's list, and are given only where an element's atoms differ by 0.05 e or more.", "A Bader charge is not an oxidation state: in a salt it's usually smaller, and in an alloy it also counts how the atoms share the space.", "Our own script averages the atoms' charges, and gives any maximum of the density on a bond between two like atoms of a non-metal or metalloid to those atoms.", "The remaining notes are on the crystal's structure and ground state.", "The gap in r²SCAN+rVV10 is typically 20 to 30% too narrow, by our tests."], "values": {"mean_charges_e": {"Cd": 1.35, "C": 0.65, "O": -1.27, "N": -0.8, "H": 0.1}, "charges_of_unlike_sites_e": {"C1": 1.31, "C2": -0.02, "C3": -0.03, "C4": 1.33}, "mean_basin_volumes_Å3": {"Cd": 15.7, "C": 7.9, "O": 15.0, "N": 11.3, "H": 6.3}}, "structure": {"cell": {"a": 12.171, "b": 10.191, "c": 7.573, "beta": 104.77}, "sites": [["Cd", "8f", 0.1336, 0.099, 0.4303], ["C", "8f", 0.0996, 0.1894, 0.9935], ["C", "8f", 0.1089, 0.3285, 0.9888], ["C", "8f", 0.1407, 0.3851, 0.8476], ["C", "8f", 0.1587, 0.3044, 0.7036], ["O", "8f", 0.0673, 0.1276, 0.1222], ["O", "8f", 0.179, 0.3512, 0.5568], ["N", "8f", 0.1227, 0.1176, 0.8606], ["N", "8f", 0.1504, 0.1737, 0.717], ["H", "8f", 0.0903, 0.3859, 0.0981], ["H", "8f", 0.1495, 0.4905, 0.8404]], "relaxed_in": "r²SCAN+rVV10", "starting_structure": "a measured one from the Crystallography Open Database"}, "ground_state": {"method": "r²SCAN+rVV10", "program": "our DFT code", "energy_above_hull_meV_per_atom": 250, "magnetic_order": "none"}, "run_times": {"this_property": ["Our DFT code, r²SCAN+rVV10 single point with Bader charges (44 atoms, 105 k-points): 28 s on 16 vCPUs (AMD EPYC)."]}}